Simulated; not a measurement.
{"formula": "CeRu4As12", "space_group": "Im-3", "property": "lattice thermal conductivity", "of": {"temperature_K": 600}, "method": {"name": "the phonons' Boltzmann equation with three-phonon, four-phonon and isotope scattering but none by electrons or spins, and wave-like tunnelling between branches, on forces from r²SCAN", "program": "The DFT code, phono3py 4.13 and FourPhonon 1.3, with our own scripts for the force constants", "known_error": "In our test of r²SCAN near 300 K on 44 crystals that are bonded in three dimensions, it lay typically 13% above single crystals' measured values and 50% above polycrystals', and one in ten was off by a factor of 2. None of those was a metal or a magnet, or held hydrogen."}, "notes": ["The crystal is taken as perfectly ordered, and any mixing of its elements on one kind of site, as in a solid solution, would usually lower the conductivity, and greatly if their masses differ widely.", "The conductivity is a mean over directions, for the perfect lattice as it is at 0 K, whether or not that survives to this temperature.", "The force constants were fitted to the forces in 26 randomly displaced supercells, without the long-range forces of Born charges, which need a gap.", "The forces are those of the antiferromagnetic state that was calculated, at 0 K. Heat that the spins carry is left out, and so is their scattering of phonons. That scattering would lower the lattice's part, above all where the spins are disordered.", "In r²SCAN the crystal has no gap, or one of under 0.1 eV. Heat that electrons carry, which is most of a good metal's, is left out, and so is their scattering of phonons. In our test, InAs, InSb and black phosphorus, whose calculated gaps are under 0.1 eV, came within 13% of their measured conductivities. Cu, TiC and θ-TaN came within 15% of the lattice's part in published calculations that have that scattering, but W was 4 times as high. Al was about 2 to 3.5 times as high as published even without it. TiN, HfN, TaC and NbC, which were checked for their high values, were 4 to 9 times as high as published lattice parts.", "The strongest bonds set the cubic forces' share, which says little of a loosely held atom.", "The carriers' medians are weighted by the heat that each mode carries, and that of the free path needn't be the product of the other two. These medians follow whichever modes still carry the heat, so more scattering can raise them.", "Branches are counted from the lowest at each wavevector.", "The phonons' mesh has 343 wavevectors, and a listed mode's share of the heat is that of all its equivalent wavevectors together. The modes nearest Γ also stand for the longer waves that the mesh misses, so their shares, and those of the lowest frequencies, depend on the mesh.", "Tunnelling between branches is in the conductivity, and is left out of the shares of the heat and of the medians.", "The heat capacity and the diffusivity too are the vibrations' alone.", "The supercells' electrons are smeared by 0.2 eV, which weakens any anomaly that comes from the Fermi surface.", "Wavevectors q are in the reciprocal axes of the conventional cell.", "The remaining notes are on the crystal's structure and ground state.", "r²SCAN leaves the 4f electron of trivalent Ce at the Fermi level, which can make an insulator a metal. A partly filled 4f shell has several states in r²SCAN, and a calculation can end in one that is up to 0.1 eV per atom above the lowest.", "r²SCAN can give a metal moments that are too large, or that the real one lacks, and can choose the wrong order."], "caution": "The crystal's structure or ground state is in some doubt; see the notes after the results.", "values": {"conductivity_W_per_m_K": 3.2, "isotopically_pure_conductivity_W_per_m_K": 3.3, "conductivity_in_100_nm_grains_W_per_m_K": 2.5, "frequency_below_which_heat_is_carried_in_100_nm_grains_cm-1": {"50%": 92, "90%": 189}, "percent_of_heat_by_the_lowest_three_branches_in_100_nm_grains": 34, "lattice_thermal_diffusivity_mm2_per_s": 1.4, "isochoric_heat_capacity_MJ_per_m3_K": 2.23, "heat_carriers": {"median_free_path_nm": 19, "median_speed_km_per_s": 2.7, "median_lifetime_ps": 6.1, "percent_of_heat_capacity_that_carries_half_the_heat": 0.94}, "frequency_below_which_heat_is_carried_cm-1": {"50%": 81, "90%": 183}, "percent_of_heat_by_frequency_cm-1": {"0 to 50": 42, "50 to 75": 6, "75 to 100": 16, "100 to 125": 13, "125 to 150": 6, "150 to 175": 5, "175 to 200": 6, "200 to 225": 3, "over 225": 4}, "percent_of_heat_by_branch": {"1": 21, "2": 14, "3": 12, "4": 4, "5": 5, "6": 12, "7 to 51": 31}, "modes_that_carry_the_most_heat": [{"branch": 1, "at": "q = (1/7, 1/7, 0)", "equivalent_wavevectors": 12, "frequency_cm-1": 25, "speed_km_per_s": 3.1, "lifetime_ps": 49, "percent_of_heat": 13.0}, {"branch": 3, "at": "q = (1/7, 1/7, 0)", "equivalent_wavevectors": 12, "frequency_cm-1": 43, "speed_km_per_s": 5.0, "lifetime_ps": 15, "percent_of_heat": 10.2}, {"branch": 2, "at": "q = (1/7, 1/7, 0)", "equivalent_wavevectors": 12, "frequency_cm-1": 28, "speed_km_per_s": 3.4, "lifetime_ps": 19, "percent_of_heat": 6.3}, {"branch": 1, "at": "q = (2/7, 1/7, 1/7)", "equivalent_wavevectors": 24, "frequency_cm-1": 43, "speed_km_per_s": 2.7, "lifetime_ps": 11, "percent_of_heat": 3.4}, {"branch": 6, "at": "q = (2/7, 1/7, 1/7)", "equivalent_wavevectors": 24, "frequency_cm-1": 83, "speed_km_per_s": 4.1, "lifetime_ps": 4.7, "percent_of_heat": 3.3}, {"branch": 2, "at": "q = (2/7, 1/7, 1/7)", "equivalent_wavevectors": 24, "frequency_cm-1": 45, "speed_km_per_s": 2.8, "lifetime_ps": 9.6, "percent_of_heat": 3.1}, {"branch": 1, "at": "q = (2/7, 0, 0)", "equivalent_wavevectors": 6, "frequency_cm-1": 35, "speed_km_per_s": 2.8, "lifetime_ps": 26, "percent_of_heat": 2.4}, {"branch": 6, "at": "q = (2/7, 2/7, 0)", "equivalent_wavevectors": 12, "frequency_cm-1": 92, "speed_km_per_s": 4.4, "lifetime_ps": 6.1, "percent_of_heat": 2.3}], "heat_capacity_weighted_anharmonic_linewidth_percent_of_frequency": 1.2, "cubic_forces_at_classical_thermal_displacements_percent_of_harmonic": 20, "four_phonon_percent_of_heat_carrying_phonons_scattering": 11, "tunnelling_percent_of_conductivity": 8}, "structure": {"cell": {"a": 8.529}, "sites": [["Ce", "2a", 0, 0, 0], ["Ru", "8c", 0.25, 0.25, 0.25], ["As", "24g", 0, 0.1493, 0.3489]], "relaxed_in": "r²SCAN", "starting_structure": "a calculated one from the Materials Project"}, "ground_state": {"method": "r²SCAN", "program": "dft", "energy_above_hull_meV_per_atom": 0, "magnetic_order": "antiferromagnetic"}, "notes_on_the_results": {"notes": ["The conductivity would be 15% higher without four-phonon scattering, and unchanged in the relaxation-time approximation.", "Our own correction for the longest sound waves, which phono3py's mesh samples poorly, gives 14% of the conductivity.", "The grains' walls are taken to scatter every phonon. The conductivity in grains includes 0.25 W/(m K) of tunnelling, which was calculated again with the walls' scattering added to the modes' widths.", "Tunnelling isn't calculated again for the mean values without four-phonon scattering and with one isotope of each element, but is held at 0.25 W/(m K).", "By the fitted force constants, the lowest optical mode at Γ is 63 cm⁻¹, with 81% of its kinetic energy on Ce and 13% on As; and the lowest mode of the waves that double the cell, at N, is 55 cm⁻¹, moving the atoms mostly across the wavevector, with 84% of its kinetic energy on Ce and 14% on As. A mode can be low because its atoms are heavy, so these shares needn't show which atom is held most loosely.", "A separate calculation of its harmonic spectrum, by frozen waves, found no imaginary mode at its own wavevectors.", "The remaining notes are on the crystal's structure and ground state.", "The ground state's bands, in r²SCAN, touch or overlap only slightly, and that functional can close a real gap."]}, "run_times": {"this_property": ["Drawing of randomly displaced supercells: 2 s on 4 vCPUs (AMD EPYC).", "r²SCAN single point, 22 runs (spin-polarised): from 3.6 min to 14 min (both of those: 102 atoms, 12 k-points) on 16 vCPUs (AMD EPYC), summing to 3.0 h.", "r²SCAN single point, 8 runs (spin-polarised): from 6.2 min (170 atoms, 2×2×2 k-mesh) to 26 min (170 atoms, 12 k-points) on 32 vCPUs (AMD EPYC), summing to 97 min.", "phono3py and FourPhonon, phonon Boltzmann transport with three-phonon scattering and randomly sampled four-phonon processes, after a fit of force constants to given forces (17 atoms, 343 three-phonon q-points): 95 s on 16 vCPUs (AMD EPYC).", "Together these used 99 vCPU-hours."]}}